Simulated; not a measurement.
{"formula": "KPbSnBr5", "space_group": "C2/c", "property": "orbital make-up of the electronic states", "method": {"name": "r²SCAN+rVV10, with Löwdin's projections of the states", "program": "our DFT code", "known_error": "In our tests on 61 crystals, our DFT code and VASP agreed within 0.05 eV on a centre and 1 point on a share nine times in ten, but another choice of orbitals often changes a share by 10 to 60% of itself, and typically moves a centre by 0.1 eV, or by 0.3 for an early metal's d and 0.7 for a metal's p."}, "notes": ["Our DFT code projects the states on free atoms' orbitals, made orthogonal by Löwdin's method, and our own script averages over energy, so counts and shares are approximate.", "A shell's centre is the mean energy of the middle 80% of its filled states, over all its element's atoms, and its marks are the means around their 10% and 90% points. Its count includes its share of the bonds, so a formally empty shell has one too.", "Energies are from the valence-band top, and states are counted down to −17 eV. A shell may have gaps between its marks, so its centre is a mean and needn't be a level. Weight in a distant band can pull a mark far out, and the centre too.", "The shares of the highest filled and the lowest empty state are means over any states that are degenerate with them. Those within 0.3 eV can differ, since a flatter band nearby can outweigh that state.", "The rest of the states lies in shells that aren't named, such as most elements' outer s, or in no orbital, as between the atoms. Most metals' empty p shells aren't projected on, so their neighbours' counts and shares take in part of that weight.", "These states are calculated without spin–orbit coupling, which would split Br 4p, Pb 6p and Sn 5p.", "The remaining notes are on the crystal's structure and ground state.", "Without spin–orbit coupling, the gap in r²SCAN+rVV10 of a halide of Tl or Pb is typically about 10% too narrow.", "With spin–orbit coupling a gap in r²SCAN+rVV10 is usually too narrow, so it needn't be nearer the real one than the gap without."], "structure": {"cell": {"a": 10.674, "b": 11.626, "c": 10.318, "beta": 112.97}, "sites": [["K", "4e", 0, 0.0906, 0.25], ["Pb", "4c", 0.25, 0.25, 0], ["Sn", "4e", 0, 0.506, 0.25], ["Br", "4e", 0, 0.8106, 0.25], ["Br", "8f", 0.0132, 0.3361, 0.0714], ["Br", "8f", 0.2038, 0.0107, 0.0893]], "relaxed_in": "r²SCAN+rVV10", "starting_structure": "a calculated one from the Alexandria database"}, "values": {"filled_shells": {"K 3p": {"electrons_per_atom": 6.0, "centre_eV": -12.8, "lower_mark_eV": -12.9, "upper_mark_eV": -12.8}, "Pb 6s": {"electrons_per_atom": 2.0, "centre_eV": -6.87, "lower_mark_eV": -8.2, "upper_mark_eV": -1.1}, "Pb 6p": {"electrons_per_atom": 1.4, "centre_eV": null, "lower_mark_eV": null, "upper_mark_eV": -1.9}, "Sn 5s": {"electrons_per_atom": 1.9, "centre_eV": -4.83, "lower_mark_eV": -7.5, "upper_mark_eV": -0.2}, "Sn 5p": {"electrons_per_atom": 1.5, "centre_eV": null, "lower_mark_eV": null, "upper_mark_eV": -1.3}, "Br 4p": {"electrons_per_atom": 5.4, "centre_eV": -2.0, "lower_mark_eV": -3.6, "upper_mark_eV": -0.8}}, "shares_within_0.3_eV_of_the_valence_band_top_percent": {"Br 4p": 70, "Sn 5s": 21, "Sn 5p": 4, "Pb 6s": 2, "the rest": 1}, "shares_within_0.3_eV_of_the_conduction_band_bottom_percent": {"Pb 6p": 64, "Sn 5p": 13, "Br 4p": 11, "Sn 5s": 1, "the rest": 11}, "shares_of_the_highest_filled_state_percent": {"Br 4p": 72, "Sn 5s": 21, "Sn 5p": 4, "Pb 6s": 2, "the rest": 1}, "shares_of_the_lowest_empty_state_percent": {"Pb 6p": 43, "Sn 5p": 30, "Br 4p": 13, "Sn 5s": 1, "the rest": 14}}, "ground_state": {"method": "r²SCAN+rVV10", "program": "our DFT code", "energy_above_hull_meV_per_atom": 77, "magnetic_order": "none"}, "notes_on_the_results": {"notes": ["Part of Pb 6p lies far down, among the s bands, which pull its lower mark down to −14.2 eV, and can pull its centre too, which comes out at −4.13 eV, so neither is given as a value.", "Part of Sn 5p lies far down, among the s bands, which pull its lower mark down to −14.0 eV, and can pull its centre too, which comes out at −3.95 eV, so neither is given as a value.", "The highest energy at which K 3p holds most of the states is −12.76 eV, and the next band begins 4.85 eV above that."]}, "run_times": {"this_property": ["Our DFT code, r²SCAN+rVV10 single point with density of states (16 atoms, 48 k-points, 384-point k-mesh for the density of states): 71 s on 16 vCPUs (Intel Xeon)."]}}